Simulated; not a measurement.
{"formula": "P", "space_group": "Pm", "property": "band gap", "method": {"name": "HSE06, without phonons or spin–orbit coupling, but for the values that name the coupling", "program": "dft", "known_error": "In our tests on 150 semiconductors to which it gave 1 to 4 eV, HSE06 missed the measured gap by 0.3 eV on average, and was up to about 1 eV too narrow in ionic ones."}, "notes": ["HSE06's band edges were sought on its k-mesh, at points where the ground state's bands lie at or near their edges, and where its own levels pointed to a narrower gap. So a place that symmetry doesn't fix is usually taken from those bands, and is only rough.", "Coordinates of k are in the reciprocal axes of the conventional cell."], "values": {"band_gap_eV": 1.69, "gap_type": "indirect", "valence_top_at": "zone-boundary point k = (0, 0.5, 0)", "conduction_bottom_at": "near k = (0.42, 0.04, −0.38)", "least_direct_gap_eV": 2.17, "least_direct_gap_at": "near k = (0.3, 0.46, −0.12)", "band_gap_with_spin_orbit_eV": 1.68}, "measured": ["Measured on P (orthorhombic black phosphorus (A17), Cmce): band gap 0.35 eV.", "Measured on P (orthorhombic layered black phosphorus, Cmce): band gap 0.3 eV (electrical measurements).", "Measured on P (black phosphorus, Cmce): band gap 0.3 eV (direct).", "Measured on P (black phosphorus, Cmce): band gap 0.31 eV (single crystal, direct, bulk).", "Measured on P (black phosphorus, Cmce): band gap 0.3 eV (bulk)."], "structure": {"cell": {"a": 5.585, "b": 7.289, "c": 6.255, "beta": 104.17}, "sites": [["P", "1a", 0, 0, 0], ["P", "1a", 0.3861, 0, 0.208], ["P", "2c", 0.0705, 0.2347, 0.7938], ["P", "2c", 0.4468, 0.1546, 0.7661], ["P", "2c", 0.4698, 0.2365, 0.4317], ["P", "2c", 0.8625, 0.1571, 0.4599]], "relaxed_in": "r²SCAN+rVV10", "starting_structure": "a calculated one from the Alexandria database"}, "ground_state": {"method": "r²SCAN+rVV10", "program": "dft", "energy_above_hull_meV_per_atom": 98, "band_gap_eV": 1.22, "magnetic_order": "none"}, "notes_on_the_results": {"notes": ["The gap with spin–orbit coupling is HSE06's, less the 0.01 eV that the coupling takes from the gap in r²SCAN on this structure.", "The remaining notes are on the crystal's structure and ground state.", "The crystal lies 98 meV per atom above another structure of this formula, in space group P2/c."]}, "run_times": {"this_property": ["HSE06 single point with band energies (10 atoms, 60 k-points, bands at 9 k-points): 16 s on 16 vCPUs (AMD EPYC).", "r²SCAN single point, 2 runs (10 atoms): 7 s (40 k-points) and 18 s (160 k-points) on 4 vCPUs (AMD EPYC).", "r²SCAN single point with band energies (10 atoms, 40 k-points, bands at 95 k-points): 8 s on 16 vCPUs (AMD EPYC).", "r²SCAN single point with band energies, 2 runs (10 atoms, 40 k-points): 12 s (bands at 15 k-points) and 15 s (bands at 35 k-points) on 4 vCPUs (AMD EPYC).", "r²SCAN+SOC single point with band energies (10 atoms, 40 k-points, with a search for the band edges over many further k-points): 31 s on 16 vCPUs (AMD EPYC).", "Together these used 18 vCPU-minutes.", "Of these, the runs added for a study of the band edges with spin–orbit coupling (methods run: r²SCAN, r²SCAN+SOC) used 14 vCPU-minutes.", "A calculation may also rest on runs that weren't added for it."]}}